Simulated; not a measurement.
{"formula": "SrAl4O7", "space_group": "C2/c", "property": "point defect", "of": {"defect": "interstitial O"}, "method": {"name": "DD-RSH-CAM supercell at one k-point, with the atoms held where r²SCAN left them after a search in PBEsol, and corrected for its size", "program": "VASP 6.6.1, with our DFT code for the band gap and the permittivities, and pydefect 0.10.1 for the correction", "known_error": "This sort of defect wasn't checked systematically, but donors' levels deeper than 0.1 eV were 0.4 eV from measured ones on average, and anion vacancies' 0.2 eV."}, "notes": ["Charges from 0 to −2 were calculated, in a supercell of 96 atoms whose images lie 10.6 Å apart. There, at one mean-value k-point, away from Γ, VASP relaxed nine defect structures with PBEsol, and then, with r²SCAN, the best at each charge that the defect held. A relaxation stops, often at its first step in the second functional, once it is predicted to gain under 4 meV more in the first or 8 meV in the second, and that gain is counted. One that runs out of steps may have up to 50 meV left. The size correction (after Kumagai and Oba) uses a static permittivity of 5.8 to 9.1 by axis.", "Each charge's spin was chosen at a k-point that splits degenerate levels, and in PBEsol unless another came close there, so a higher one may be the true one. Only its likeliest places were calculated, so a lower one may have been missed. Only the nearest neighbours are listed, so longer bonds may be left out.", "The remaining notes are on the crystal's structure and ground state.", "The gap in r²SCAN is typically 20 to 30% too narrow, by our tests."], "caution": "Some of these results are doubtful; see the notes after them.", "values": {"host_band_gap_eV": 8.05, "stable_charges": [0, -1, -2], "further_charges_may_be_stable": true, "transition_levels": [{"charges": "0/-1", "above_valence_band_eV": 4.3, "below_conduction_band_eV": 3.75}, {"charges": "-1/-2", "above_valence_band_eV": 4.48, "below_conduction_band_eV": 3.57}]}, "structure": {"cell": {"a": 13.059, "b": 9.03, "c": 5.549, "beta": 106.18}, "sites": [["Sr", "4e", 0, 0.1894, 0.25], ["Al", "8f", 0.1215, 0.4402, 0.7654], ["Al", "8f", 0.1685, 0.0867, 0.7942], ["O", "4e", 0, 0.475, 0.25], ["O", "8f", 0.119, 0.0377, 0.045], ["O", "8f", 0.1249, 0.259, 0.6704], ["O", "8f", 0.1903, 0.445, 0.0971]], "relaxed_in": "r²SCAN", "starting_structure": "a measured one from the Crystallography Open Database"}, "ground_state": {"method": "r²SCAN", "program": "our DFT code", "energy_above_hull_meV_per_atom": 13, "magnetic_order": "none"}, "notes_on_the_results": {"notes": ["VASP then ran DD-RSH-CAM on three of the defect's structures and on the perfect cell, with the atoms held. Those are the states that were stable in r²SCAN or might become so, and the hybrid hasn't tested any other charge. The valence-band top is the perfect cell's highest level, moved by r²SCAN's step from its k-point to the true top, and the gap of 8.1 eV is DD-RSH-CAM's by our DFT code. DD-RSH-CAM's share of exact exchange falls from 100% at short range to 38% at long range, which is the inverse of the crystal's electronic permittivity, and is half way between at 0.4 Å.", "As the Fermi level rises through the gap, the defect's charge goes from 0 to −1, then −2. (0/−1) lies 4.30 eV above the valence-band top and 3.75 eV below the conduction-band bottom. (−1/−2) lies 4.48 eV above the valence-band top and 3.57 eV below the conduction-band bottom. No positive state was found to be stable in the gap.", "Counting from the valence-band top, the study from r²SCAN's energies, in HSE06's gap of 5.5 eV, has (0/−1) at 2.26 eV; (−1/−2) at 2.75 eV. That puts (0/−1) 3.29 eV and (−1/−2) 2.79 eV below HSE06's conduction-band bottom.", "At a charge of −2, it has 3 Al at 1.80 to 1.94 Å, and one O atom has moved 0.9 Å away from it. At a charge of −1, with one unpaired electron and 92% of the atoms' spin on two O, it has 2 Al at 1.82 to 1.87 Å and 1 O at 2.08 Å, and one O atom has moved 1.1 Å away from it. At a charge of 0, it has 1 O at 1.58 Å and 1 Al at 1.85 Å, and one O atom has moved 0.9 Å away from it.", "At a charge of 0, DD-RSH-CAM leaves a force of 2.1 eV/Å, net of any in the perfect cell, on an atom, so that state might gain up to some tenths of an eV by relaxing.", "No run was made at a positive charge, since the search stops where PBEsol shows no level of the defect's own for more holes, so such a state isn't ruled out.", "The charge −1 is stable by only 0.09 eV, which is within this method's error, so it may not be stable at all. In our tests on nine oxides of Zn, Cd or main-group metals, DD-RSH-CAM's gap was always wider than the measured one, by 0.7 eV on average. So this gap may be too wide, and levels may lie nearer one edge or both than is given."]}, "run_times": {"this_property": ["Our DFT code, r²SCAN DFPT permittivity and Born charges with their ground state (24 atoms, 32 k-points, further k-points of its own for the field's response): 13 s on 16 vCPUs (AMD EPYC).", "Our DFT code, RPA@r²SCAN dielectric matrix at one q-point with its ground state (24 atoms, 2 k-points, 1,311 empty bands, 150 eV screening cutoff): 37 s on 16 vCPUs (AMD EPYC).", "Our DFT code, DD-RSH-CAM single point (24 atoms, 24 k-points): 65 s on 16 vCPUs (AMD EPYC).", "Our DFT code, r²SCAN single point (24 atoms, 32 k-points): 7 s on 4 vCPUs (AMD EPYC 9R45).", "Our DFT code, HSE06 single point (24 atoms, 24 k-points): 47 s on 16 vCPUs (AMD EPYC).", "Our DFT code, r²SCAN single point with band energies (24 atoms, 60 k-points, bands at 4 k-points): 12 s on 4 vCPUs (AMD EPYC).", "Our DFT code, r²SCAN DFPT Γ-point phonons, permittivity and Born charges with their ground state (24 atoms, 32 k-points, further k-points of its own for the field's response): 2.1 min on 4 vCPUs (Intel Xeon 6975P-C).", "pydefect, finite-size charge corrections, 8 runs: 2 to 3 s each on 4 vCPUs, summing to 19 s.", "Its runs, timed or not, include those on the perfect crystal, and the semilocal search for the defect's structures."]}}